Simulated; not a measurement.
{"formula": "MgInPuCl6", "space_group": "P-31c", "property": "orbital make-up of the electronic states", "method": {"name": "r²SCAN+U (U = 1 eV on Pu), with Löwdin's projections of the states", "program": "dft", "known_error": "We haven't tested it with a U on an f shell, and without a U another choice of orbitals often changes a share by 10 to 60% of itself, and typically moves a centre by 0.1 eV, or by 0.3 for an early metal's d and 0.7 for a metal's p."}, "notes": ["The DFT code projects the states on free atoms' orbitals, made orthogonal by Löwdin's method, and our own script averages over energy, so counts and shares are approximate.", "A shell's centre is the mean energy of the middle 80% of its filled states, over all its element's atoms, and its marks are the means around their 10% and 90% points. Its count includes its share of the bonds, so a formally empty shell has one too.", "Energies are from the valence-band top, and states are counted down to −12 eV, or −17 for In 5s, In 5p, Pu 6d and Cl 3p. A shell may have gaps between its marks, so its centre is a mean and needn't be a level. Weight in a distant band can pull a mark far out, and the centre too.", "The U lowers the filled states of the shell that it acts on and raises the empty ones, so these figures depend on its size.", "In reality the 5f states of Pu are much changed by spin–orbit coupling and by correlation, which are left out, so their figures are only a rough guide.", "The shares of the highest filled and the lowest empty state are means over any states that are degenerate with them. Those within 0.3 eV can differ, since a flatter band nearby can outweigh that state.", "The rest of the states lies in shells that aren't named, such as most elements' outer s, or in no orbital, as between the atoms. Most metals' empty p shells aren't projected on, so their neighbours' counts and shares take in part of that weight.", "The d shell of Pu is wide enough to take in part of the neighbours' states, so its weight in the filled states can be too high.", "These states are calculated without spin–orbit coupling, which would split In 5p.", "The remaining notes are on the crystal's structure and ground state.", "With spin–orbit coupling a gap in r²SCAN+U is usually too narrow, so it needn't be nearer the real one than the gap without.", "r²SCAN+U can choose the wrong magnetic order, or give one to a crystal that really has none."], "caution": "The crystal's structure or ground state is in some doubt; see the notes after the results.", "structure": {"cell": {"a": 6.887, "c": 13.578}, "sites": [["Mg", "2c", "1/3", "2/3", 0.25], ["In", "2b", 0, 0, 0], ["Pu", "2d", "2/3", "1/3", 0.25], ["Cl", "12i", 0.024, 0.381, 0.1423]], "relaxed_in": "r²SCAN+U (U = 1 eV on Pu)", "starting_structure": "a calculated one from the Alexandria database"}, "values": {"filled_shells": {"In 5s": {"electrons_per_atom": 2.0, "centre_eV": -1.95, "lower_mark_eV": -4.5, "upper_mark_eV": -0.5}, "In 5p": {"electrons_per_atom": 0.6, "centre_eV": null, "lower_mark_eV": null, "upper_mark_eV": -2.4}, "Pu 6d": {"electrons_per_atom": 1.8, "centre_eV": null, "lower_mark_eV": null, "upper_mark_eV": -2.4}, "Pu 5f": {"electrons_per_atom": 5.2, "centre_eV": -0.57, "lower_mark_eV": -2.2, "upper_mark_eV": 0.0}, "Cl 3p": {"electrons_per_atom": 5.5, "centre_eV": -2.84, "lower_mark_eV": -4.1, "upper_mark_eV": -1.9}}, "shares_within_0.3_eV_of_the_valence_band_top_percent": {"Pu 5f": 87, "Cl 3p": 9, "In 5s": 3, "the rest": 1}, "shares_within_0.3_eV_of_the_conduction_band_bottom_percent": {"Pu 5f": 92, "Cl 3p": 6, "the rest": 1}, "shares_of_the_highest_filled_state_percent": {"Pu 5f": 89, "Cl 3p": 6, "In 5s": 5, "the rest": 1}, "shares_of_the_lowest_empty_state_percent": {"Pu 5f": 94, "Cl 3p": 4, "Pu 6d": 1, "the rest": 1}, "other_spins_edge_below_the_valence_band_top_eV": 0.28, "other_spins_edge_above_the_conduction_band_bottom_eV": 1.67, "top_and_bottom_have_opposite_spins": false}, "ground_state": {"method": "r²SCAN+U", "program": "dft", "energy_above_hull_meV_per_atom": 38, "magnetic_order": "ferromagnetic", "kind_of_order_is_decided_in_this_method": false}, "notes_on_the_results": {"notes": ["Part of In 5p lies far down, among the s bands, which pull its lower mark down to −15.0 eV, and can pull its centre too, which comes out at −5.20 eV, so neither is given as a value.", "Part of Pu 6d lies far down, among the s bands, which pull its lower mark down to −15.0 eV, and can pull its centre too, which comes out at −6.03 eV, so neither is given as a value.", "The remaining notes are on the crystal's structure and ground state.", "The ground state's moments on plutonium are the spins alone, without the orbital moments that spin–orbit coupling brings. The real moments on plutonium, and their order, may be quite different, or they may vanish.", "The magnetic order is undecided, since the lowest states are too close to rank with confidence.", "An order of the f orbitals strains the crystal by up to 0.2% and shifts atoms by up to 0.02 Å, which is averaged out in the structure that is given.", "The electrons with a U may settle in several states, and this is the lowest that a search found in this cell."]}, "run_times": {"this_property": ["r²SCAN+U single point with density of states (18 atoms, 75 k-points, 400-point k-mesh for the density of states, spin-polarised): 4.1 min on 16 vCPUs (Intel Xeon)."]}}